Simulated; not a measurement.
{"formula": "NSe2", "space_group": "P1", "property": "piezoelectric response", "method": {"name": "r²SCAN+rVV10, from the Berry phases and stresses of strained cells, the Born charges and the vibrations at Γ, at 0 K, with the response to a field in r²SCAN", "program": "dft", "known_error": "In our tests of r²SCAN on three crystals like wurtzite, d₃₃ was 2 to 20% from the measured one, and a soft crystal's coefficients, or those whose electrons' and atoms' parts largely cancel, can be much further off."}, "notes": ["The coefficients are the independent ones of one domain, in Voigt's notation, with x along a and y in the plane of a and b. e is for a held strain, and d for a free crystal. Both change sign in the inverted crystal.", "The remaining notes are on the crystal's structure and ground state.", "The gap in r²SCAN+rVV10 is typically 20 to 30% too narrow, by our tests."], "caution": "Some of these results are doubtful; see the notes after them.", "structure": {"cell": {"a": 4.513, "b": 5.789, "c": 7.069, "alpha": 68.32, "beta": 78.97, "gamma": 90.04}, "sites": [["N", "1a", 0, 0, 0], ["N", "1a", 0.2155, 0.1086, 0.9667], ["Se", "1a", 0.3373, 0.0648, 0.4414], ["Se", "1a", 0.5075, 0.734, 0.6882], ["Se", "1a", 0.6919, 0.4179, 0.2838], ["Se", "1a", 0.8654, 0.5264, 0.5298]], "relaxed_in": "r²SCAN+rVV10", "starting_structure": "a calculated one from the Open Quantum Materials Database"}, "values": {"largest_longitudinal_e_C_per_m2": 0.1, "largest_longitudinal_d_pC_per_N": null, "largest_shear_d_pC_per_N": null, "size_of_hydrostatic_d_pC_per_N": null, "largest_longitudinal_g_mV_m_per_N": null, "largest_thickness_coupling_k2_percent": 0.8, "largest_shear_thickness_coupling_k2_percent": null, "largest_clamped_film_e31f_C_per_m2": 0.06, "largest_harvesting_figure_GPa": 0.09, "e_C_per_m2": {"e11": -0.01, "e12": 0.0, "e13": 0.0, "e14": -0.01, "e15": 0.0, "e16": 0.06, "e21": 0.02, "e22": 0.09, "e23": 0.01, "e24": 0.0, "e25": 0.01, "e26": 0.01, "e31": -0.01, "e32": 0.01, "e33": -0.01, "e34": -0.02, "e35": 0.0, "e36": 0.0}, "d_pC_per_N": null}, "ground_state": {"method": "r²SCAN+rVV10", "program": "dft", "energy_above_hull_meV_per_atom": 62, "magnetic_order": "none"}, "notes_on_the_results": {"notes": ["Elastic constants, with the atoms free and no field: C₁₁ = 10.8, C₁₂ = 8.9, C₁₃ = 2.3, C₂₂ = 16.2, C₂₃ = 4.5, C₃₃ = 7.9, C₄₄ = 3.0, C₅₅ = 1.1 and C₆₆ = 11.5 GPa, among others.", "The longitudinal e is largest in size along (x, y, z) = (0.36, 0.93, 0.04), at +0.10 C/m². Of that, +0.04 comes from the electrons with the atoms held, and +0.06 from the atoms' shifts.", "A plate's most nearly longitudinal thickness vibration has a coupling k² of up to 0.8%, with the plate's normal along (x, y, z) = (0.09, 0.99, 0.10). Along it, the static permittivity with the cell held is 8.1, and the stiffness against stretching is 16 GPa. A shear thickness vibration's k² is too unsure to count as a result, since a small error in the forces would change it by more than a quarter.", "In a film that its substrate holds in the plane, the transverse coefficient e₃₁,f, which is the charge on its faces for a stretch in the plane, is up to 0.06 C/m² in size, with the film's normal along (x, y, z) = (−0.47, 0.81, 0.36). With that normal, e₃₁,f is −0.06 C/m² for a stretch along (x, y, z) = (0.75, 0.58, −0.32), against 0.00 for one across that. Of the −0.06, −0.03 comes from the electrons with the atoms held, and −0.03 from the atoms' shifts. The harvesting figure e₃₁,f²/ε is up to 0.09 GPa, with the normal along (x, y, z) = (−0.12, 0.34, 0.93), where the film's relative permittivity is 3.7.", "The strain coefficients d are too unsure to count one by one, since together they would change by more than a quarter with C₁₁, C₂₂, … C₆₆ each 1 GPa stiffer and the vibrations stiffer by their likely error. Most of that change comes from the elastic constants. So stiffened, the largest longitudinal d would be 9.8 pC/N, a plate's largest voltage coefficient g would be 156 mV m/N and the largest shear coefficient would be 17.3 pC/N. The hydrostatic coefficient is too unsure to count as a result, since a small error in the forces would change it by more than a quarter.", "Those oversensitive figures came out as follows: the shear k² 1.6%, the largest longitudinal d 22.7 pC/N, a plate's largest g 516.3 mV m/N, the largest shear coefficient 58.7 pC/N and the hydrostatic coefficient 7.7 pC/N.", "The remaining notes are on the crystal's structure and ground state.", "The crystal's relaxation moved far from the starting structure."]}, "run_times": {"this_property": ["r²SCAN+rVV10 finite-difference Γ-point phonons with their ground state (6 atoms, 144 k-points): 3.4 min on 16 vCPUs (Intel Xeon).", "r²SCAN DFPT permittivity and Born charges with their ground state (6 atoms, 144 k-points, further k-points of its own for the field's response): 61 s on 16 vCPUs (AMD EPYC).", "r²SCAN+rVV10 single point with Berry-phase polarisation, 13 runs (6 atoms, 240 k-points): 7 to 23 s each on 16 vCPUs, summing to 2.9 min.", "Together these used 1.9 vCPU-hours."]}}